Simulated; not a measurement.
{"formula": "Mg2Au3Ga", "space_group": "P-3m1", "property": "Mössbauer parameters", "of": {"nucleus": "197Au"}, "method": {"name": "r²SCAN", "program": "dft", "known_error": "Those of linear gold(I) were 11 to 38% too small, and those of square-planar gold(III) up to 1.9 mm/s off, most of all where the measured one is near zero."}, "notes": ["Spin–orbit coupling is left out, which can move the gradients at and beside Au. In our tests it moved some heavy elements' by next to nothing, and Bi's in Bi₂Se₃ by over half.", "The line was fitted to shifts from −1.47 to +2.45 mm/s, so one outside that range may be further off."], "caution": "Some of these results are doubtful; see the notes after them.", "structure": {"cell": {"a": 4.586, "c": 11.311}, "sites": [["Mg", "1a", 0, 0, 0], ["Mg", "1b", 0, 0, 0.5], ["Mg", "2d", "1/3", "2/3", 0.1647], ["Au", "2c", 0, 0, 0.2488], ["Au", "2d", "1/3", "2/3", 0.4122], ["Au", "2d", "1/3", "2/3", 0.9134], ["Ga", "2d", "1/3", "2/3", 0.6645]], "relaxed_in": "r²SCAN", "starting_structure": "a calculated one from the Alexandria database"}, "values": {"sites": {"Au1": {"isomer_shift_mm_per_s": null, "quadrupole_splitting_mm_per_s": 0.09}, "Au2": {"isomer_shift_mm_per_s": null, "quadrupole_splitting_mm_per_s": 0.23, "Vzz_1e21_V_per_m2": 2.21, "asymmetry": 0, "Vzz_axis": "along c (along its bonds to Ga and Mg)"}, "Au3": {"isomer_shift_mm_per_s": null, "quadrupole_splitting_mm_per_s": -0.24, "Vzz_1e21_V_per_m2": -2.23, "asymmetry": 0, "Vzz_axis": "along c (along its bonds to Ga and Mg)"}}}, "ground_state": {"method": "r²SCAN", "program": "dft", "energy_above_hull_meV_per_atom": 47, "magnetic_order": "none"}, "notes_on_the_results": {"notes": ["The parameters are for atoms at rest. Velocities are for the γ ray of 77.3 keV. The splitting has the sign of eQVzz, for the ground level's tabulated quadrupole moment Q of +547 mb (Stone, IAEA, INDC(NDS)-0833, 2021). A site's number counts its element's sites in the structure's order.", "At Au1 the isomer shift comes out as +3.36 mm/s.", "At Au1, a coarser mesh of k-points changes the quadrupole splitting by 0.04 mm/s.", "So its gradient, in 10²¹ V/m², isn't given as a value: Vzz = +0.81 along c (towards a neighbouring Mg) and η = 0.", "At Au2 the isomer shift comes out as +3.37 mm/s.", "At Au2, a coarser mesh of k-points changes the quadrupole splitting by 0.03 mm/s.", "At Au3 the isomer shift comes out as +4.26 mm/s.", "At Au3, a coarser mesh of k-points changes the quadrupole splitting by 0.02 mm/s.", "By Löwdin's projections in the DFT code, Au1's d orbitals hold 9.76 electrons, and dxy + dx²−y² − (dxz + dyz)/2 − dz² is −0.02, with z along the axis of Vzz; Au2's d orbitals hold 9.73 electrons, and dxy + dx²−y² − (dxz + dyz)/2 − dz² is −0.01, with z along the axis of Vzz; Au3's d orbitals hold 9.80 electrons, and dxy + dx²−y² − (dxz + dyz)/2 − dz² is +0.03, with z along the axis of Vzz. These counts move charge from anions to cations, so they compare only between sites with like neighbours, and to about 0.03 electron. A positive imbalance makes Vzz more positive, but uneven p orbitals, which aren't counted, often outweigh it.", "The isomer shift is against a source in Pt, from the density at the nucleus by a straight line that is fitted to the measured shifts of 12 sites. It misses those by nearly a fifth of their range, so the shift isn't given as a value."]}, "run_times": {"this_property": ["r²SCAN single point with electric field gradients (12 atoms, 1,125 k-points): 69 s on 4 vCPUs (Intel Xeon).", "r²SCAN single point with electric field gradients on a coarser k-mesh as a check (12 atoms, 605 k-points): 32 s on 4 vCPUs (Intel Xeon).", "r²SCAN single point (12 atoms, 605 k-points): 12 s on 16 vCPUs (AMD EPYC).", "Together these used 9.9 vCPU-minutes."]}}